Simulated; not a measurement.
{"material": "amorphous Hf₅₁Al₃₃Ta₁₆ oxide", "family": "amorphous high-κ oxides", "design": {"base": "Hf", "second": "Al", "second_percent": 33, "third": "Ta", "third_percent": 16, "fourth": null, "fourth_percent": 0, "nitrogen": 0}, "nominal_atomic_percent": {"Al": 11.32, "Hf": 17.5, "O": 65.69, "Ta": 5.49}, "method": "One cell of this glass, which learned potentials quenched from the melt and DFT then relaxed. One cell's values scatter about the glass's. Springs kept the hot anions from pairing. So fast a quench leaves more disorder than a real glass has, and the composition may really crystallise or unmix. VASP then calculated the cells in r²SCAN+rVV10 at one k-point, without spin. A cell counts as relaxed if no force is over 0.15 eV/Å. A learned potential proposes how the ions follow a strain or a field, and directions in which it slides are pinned. That can leave one cell's modulus a fifth too high. The moduli are Voigt's averages, an upper bound. Neighbours are counted within 1.32 times the cation's usual distance to its three nearest anions, and their means are over the cations. The mean bond length averages each kind of bond's median. The formation energy is from the elements' crystals and molecules, whose runs had their own cutoff and k-meshes, with no correction. The electrons' responses are plain r²SCAN's. The spectrum is of independent electrons on a finer mesh, with the empty bands raised by HSE06's shift. Tauc's line is fitted where α is 30,000 to 200,000 per cm, and no gap is given where it ends well below the cells' lowest transitions. The index is at 633 nm, from ε∞ in a finite field, with that spectrum's dispersion.", "check_against_measurements": {"summary": "Against measurements on dense films and bulk glasses of oxides and oxynitrides, this method's mean error, and its root-mean-square error in a change, were: density 1% low and 5% (45 cases); Young's modulus 18% low and 21% (29 cases); index 1% high and 3% (34 cases); dielectric constant κ 3% low and 37% (76 cases); Tauc gap 13% low and 23% (31 cases, and 1 with no value). Over amorphous materials of all sorts, they were 1% high and 2% for 50 bond lengths, and 1% high and 13% for 53 coordination numbers. No formation energy or thermal conductivity was compared.", "properties": {"density": {"bar": "met", "least_change_taken_as_resolved": "12%"}, "Young's modulus": {"bar": "missed, with an error in a change of 21% (23% among films), against a bar of 11% and 64% for predicting no change", "least_change_taken_as_resolved": "26%"}, "refractive index": {"bar": "missed, with an error in a change of 4.1% among films, against a bar of 3.5% and 19% for predicting no change", "least_change_taken_as_resolved": "7%"}, "dielectric constant κ": {"bar": "missed, with an error in a change of 37% (45% among films), against a bar of 15% and 90% for predicting no change", "least_change_taken_as_resolved": "57%"}, "Tauc gap": {"bar": "missed, with an error in a change of 23%, against a bar of 9% and 39% for predicting no change", "least_change_taken_as_resolved": "26%"}, "mean bond length": {"bar": "missed, with an error in a change of 2.7% among films, against a bar of 2% and 22% for predicting no change", "least_change_taken_as_resolved": "4%"}, "mean coordination number": {"bar": "missed, with an error in a change of 13% (15% among films), against a bar of 10% and 69% for predicting no change", "least_change_taken_as_resolved": "17%"}}}, "atoms_in_the_cell": {"Al": 12, "Hf": 17, "O": 67, "Ta": 6}, "density_g_per_cm3": 7.542, "youngs_modulus_gpa": 134.763, "mean_coordination": 5.743, "mean_bond_length_angstrom": 2.011, "formation_energy_ev_per_atom": -3.42, "static_dielectric_constant": 18.38, "refractive_index": 1.998, "tauc_gap_ev": 5.127, "bulk_modulus_gpa": 128.527, "shear_modulus_gpa": 50.845, "electronic_dielectric_constant": 3.878, "hse06_gap_between_levels_at_gamma_ev": 5.027, "failures": [], "structure_from_the_learned_potential": {"cubic_cell_side_angstrom": 10.698, "positions_angstrom": {"Al": [[7.979, 0.729, 1.86], [10.565, 4.558, 8.761], [7.924, 5.841, 3.677], [10.656, 0.779, 4.297], [5.258, 0.621, 3.661], [1.412, 9.741, 1.705], [7.126, 2.845, 4.193], [10.229, 5.722, 5.261], [5.692, 2.054, 1.147], [1.979, 10.038, 8.711], [0.26, 6.392, 2.124], [7.971, 9.94, 3.874]], "Hf": [[8.499, 7.971, 6.087], [6.851, 1.434, 9.117], [4.916, 4.617, 9.685], [2.372, 2.009, 3.039], [9.548, 8.763, 0.688], [1.211, 2.773, 6.049], [2.699, 5.359, 4.518], [0.278, 1.42, 10.341], [3.264, 7.599, 0.315], [3.452, 1.972, 8.744], [1.85, 4.287, 0.81], [5.763, 10.513, 6.544], [5.145, 3.345, 6.199], [9.515, 3.207, 2.318], [5.359, 6.966, 5.873], [8.087, 5.73, 0.078], [0.526, 8.285, 4.323]], "O": [[4.271, 3.816, 7.977], [9.166, 9.331, 7.404], [1.23, 0.233, 2.945], [0.891, 4.693, 5.498], [5.946, 1.644, 4.941], [6.266, 10.071, 8.613], [1.896, 8.777, 7.182], [5.219, 1.642, 7.473], [9.558, 6.765, 0.981], [8.032, 8.226, 10.122], [3.262, 3.554, 5.38], [9.574, 1.51, 1.217], [0.373, 3.555, 10.104], [10.291, 1.448, 6.06], [4.671, 8.712, 6.659], [2.956, 9.073, 1.502], [3.238, 6.356, 6.325], [0.649, 10.071, 5.296], [5.531, 3.843, 1.023], [8.706, 5.785, 6.204], [3.173, 3.722, 10.194], [1.755, 2.702, 7.874], [6.562, 10.471, 2.95], [0.182, 4.588, 2.037], [2.969, 4.13, 2.717], [4.464, 6.251, 3.983], [6.904, 5.948, 2.194], [0.324, 8.365, 2.22], [7.407, 3.251, 6.024], [2.17, 8.402, 9.481], [10.603, 7.307, 5.945], [5.977, 5.201, 6.695], [8.999, 5.417, 9.024], [8.472, 4.054, 0.861], [6.958, 0.932, 0.399], [9.635, 6.323, 3.66], [7.157, 2.244, 2.486], [2.294, 0.744, 9.919], [1.526, 2.263, 1.279], [5.73, 4.019, 4.01], [4.366, 1.515, 2.408], [0.315, 10.089, 0.341], [0.44, 2.507, 3.833], [8.537, 9.69, 1.954], [1.388, 6.477, 3.575], [6.352, 6.154, 9.777], [0.393, 0.155, 8.531], [9.763, 3.654, 7.437], [3.7, 6.328, 9.091], [2.273, 1.24, 5.111], [4.248, 5.976, 1.065], [6.858, 7.562, 7.395], [0.993, 5.846, 8.285], [8.938, 0.794, 3.759], [5.065, 2.009, 10.066], [6.926, 3.563, 8.821], [2.536, 8.574, 4.584], [4.362, 10.472, 4.913], [8.42, 4.088, 3.831], [7.632, 0.901, 7.219], [7.043, 6.993, 4.717], [9.227, 8.835, 4.39], [3.143, 0.169, 7.566], [9.046, 1.296, 9.249], [4.996, 8.402, 10.311], [7.167, 9.595, 5.472], [1.599, 6.32, 0.789]], "Ta": [[9.471, 0.46, 7.501], [7.986, 4.391, 7.373], [2.629, 10.015, 5.746], [6.423, 8.228, 9.179], [2.363, 7.012, 7.93], [5.209, 5.114, 2.461]]}}, "structure_relaxed_by_dft": {"cubic_cell_side_angstrom": 10.669, "positions_angstrom": {"Al": [[7.96, 0.715, 1.856], [10.527, 4.535, 8.719], [7.911, 5.833, 3.667], [10.632, 0.779, 4.291], [5.236, 0.604, 3.649], [1.406, 9.725, 1.703], [7.125, 2.829, 4.186], [10.199, 5.707, 5.233], [5.681, 2.037, 1.141], [1.978, 10.008, 8.695], [0.256, 6.374, 2.115], [7.947, 9.899, 3.858]], "Hf": [[8.479, 7.951, 6.076], [6.834, 1.428, 9.087], [4.907, 4.599, 9.653], [2.372, 2.028, 3.052], [9.53, 8.733, 0.682], [1.155, 2.79, 6.053], [2.692, 5.344, 4.507], [0.278, 1.422, 10.309], [3.26, 7.591, 0.327], [3.444, 1.973, 8.723], [1.832, 4.278, 0.795], [5.747, 10.487, 6.537], [5.128, 3.33, 6.17], [9.511, 3.172, 2.325], [5.34, 6.953, 5.849], [8.056, 5.702, 0.097], [0.532, 8.26, 4.303]], "O": [[4.252, 3.813, 7.939], [9.132, 9.289, 7.414], [1.219, 0.23, 2.956], [0.9, 4.7, 5.472], [5.932, 1.631, 4.924], [6.236, 10.05, 8.587], [1.894, 8.759, 7.172], [5.201, 1.646, 7.446], [9.541, 6.732, 0.958], [8.005, 8.226, 10.096], [3.242, 3.521, 5.347], [9.547, 1.487, 1.21], [0.364, 3.55, 10.075], [10.24, 1.444, 6.03], [4.66, 8.676, 6.666], [2.953, 9.06, 1.52], [3.244, 6.323, 6.305], [0.629, 10.04, 5.307], [5.532, 3.825, 1.011], [8.669, 5.769, 6.148], [3.169, 3.698, 10.163], [1.732, 2.697, 7.869], [6.541, 10.436, 2.933], [0.188, 4.575, 2.045], [2.973, 4.119, 2.704], [4.461, 6.232, 3.966], [6.909, 5.923, 2.174], [0.323, 8.34, 2.206], [7.396, 3.229, 6.01], [2.151, 8.373, 9.466], [10.586, 7.282, 5.932], [5.982, 5.191, 6.678], [8.961, 5.388, 8.986], [8.476, 4.028, 0.851], [6.946, 0.922, 0.39], [9.618, 6.33, 3.637], [7.136, 2.237, 2.475], [2.289, 0.741, 9.904], [1.507, 2.258, 1.291], [5.73, 4.011, 4.012], [4.348, 1.509, 2.402], [0.317, 10.068, 0.337], [0.432, 2.519, 3.831], [8.525, 9.647, 1.968], [1.396, 6.461, 3.554], [6.334, 6.14, 9.733], [0.4, 0.165, 8.498], [9.756, 3.653, 7.368], [3.691, 6.315, 9.077], [2.221, 1.245, 5.108], [4.256, 5.96, 1.049], [6.84, 7.531, 7.368], [0.986, 5.818, 8.266], [8.906, 0.805, 3.743], [5.051, 1.997, 10.041], [6.888, 3.559, 8.8], [2.538, 8.553, 4.573], [4.333, 10.457, 4.908], [8.412, 4.083, 3.817], [7.602, 0.887, 7.189], [7.02, 6.987, 4.688], [9.213, 8.824, 4.391], [3.145, 0.168, 7.552], [9.018, 1.308, 9.212], [4.982, 8.398, 10.298], [7.134, 9.554, 5.448], [1.603, 6.307, 0.792]], "Ta": [[9.445, 0.452, 7.478], [7.942, 4.404, 7.351], [2.6, 10.005, 5.737], [6.399, 8.197, 9.155], [2.353, 6.989, 7.91], [5.199, 5.094, 2.449]]}}, "run_times": ["melt and quench on the learned potential PET-MAD-S 1.6 (with VASP's single points, to correct its pressure), 6 runs (96 to 102 atoms): 4,691 to 6,670 s each on 4 vCPUs (AMD EPYC).", "r²SCAN+rVV10 relaxation in VASP, 6 runs (96 to 102 atoms): 321 to 570 s each on 16 vCPUs (AMD EPYC, Intel Xeon).", "r²SCAN response to a field in VASP, 4 runs (96 to 102 atoms): 928 to 1,344 s each on 16 vCPUs (AMD EPYC, Intel Xeon).", "r²SCAN+rVV10 force constants in VASP, 4 runs (96 to 102 atoms): 409 to 651 s each on 16 vCPUs (AMD EPYC, Intel Xeon).", "r²SCAN+rVV10 elastic constants in VASP, 6 runs (96 to 102 atoms): 895 to 1,391 s each on 16 vCPUs (AMD EPYC, Intel Xeon).", "HSE06 levels in VASP, 4 runs (96 to 102 atoms): 166 to 297 s each on 16 vCPUs (AMD EPYC, Intel Xeon).", "r²SCAN optical spectrum in VASP, 4 runs (96 to 102 atoms): 485 to 657 s each on 16 vCPUs (AMD EPYC, Intel Xeon)."]}